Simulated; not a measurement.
{"material": "amorphous SiO₂/largely crystalline HfO₂ with an oxide layer of 75% Mg and 25% V", "family": "dipole layers between amorphous silica and largely crystalline hafnia", "design": {"dopant": "V", "codopant": "Mg", "share": 75}, "added_cations_1e14_per_cm2": {"Mg": 5.44, "V": 1.81}, "method": "Learned potentials made this structure. NEP89 quenched the two films, and PET-MAD relaxed them, and then, with every mass set to 25 u, melted the middle of the stack at 5000 K, held it at 3200 K for 4.5 ps, cooled it to 1400 K in 9 ps and then to 100 K, and relaxed it. r²SCAN at 500 eV (PAW, Γ point, dipole correction) then relaxed it for up to 12 steps, towards 0.12 eV/Å. Atoms tagged 0 stayed where the potentials put them, and those tagged 2 moved as one body. The undoped stacks' and crystalline oxides' values were calculated beforehand in the DFT code, with the same PAW files. A threshold shift is the vacuum step of a blank, which is the same stack with a layer of HfO₂, less this stack's.", "check_against_measurements": "This method missed its check: for six elements, differences between mean shifts were 0.32 V off, where 0.25 was allowed and predicting no change gives 0.44. That supports a large change's direction, and not its size. The other quantities are unchecked. No measured shift was compared for V.", "limits": "There is no silicon channel, gate metal or fixed charge, and the layer was put at the interface by hand. The potentials have no explicit long-range electrostatics. PET-MAD's energies favour large dipoles more than r²SCAN's do, so it probably exaggerates differences between layers. The slab's free faces can set its gap. The melt's height is fixed by an assumed volume for each oxide, which the added thickness mostly repeats.", "note": "This is one small glass. Its step scatters from glass to glass by 0.6 to 1.2 V, depending on the layer, so only the mean of many is a prediction. A state's shares are as the DFT code divides it among the atoms, and another division would give other shares.", "zero_of_the_shifts": "The blank only adds HfO₂ to HfO₂, which should shift nothing, yet its vacuum step lies 0.26 ± 0.05 V from that of the stack with no layer, for an unknown cause. So the zero of these shifts is unsure by about that much, and those from the blank were mostly more negative than the measured ones.", "threshold_shift_of_all_cells_V": {"mean": -0.298, "standard_error": 0.081, "cells": 127, "mean_from_the_stack_with_no_layer": -0.029}, "r2SCAN": {"vacuum_step_hafnia_less_silica_eV": 0.462, "slab_gap_eV": 1.734, "highest_filled_state_shares": {"O": 0.95, "Si": 0.0, "Hf": 0.05, "Mg": 0.0, "V": 0.0}, "lowest_empty_state_shares": {"O": 0.23, "Si": 0.0, "Hf": 0.02, "Mg": 0.01, "V": 0.73}, "threshold_shift_V": -2.358, "largest_force_left_eV_per_angstrom": 0.114, "dopants": {"Mg": {"effective_coordination_number": 4.49, "oxygen_bond_angstrom": 2.048, "share_of_its_oxygens_on_Si": 0.59, "share_of_its_oxygens_on_Hf": 0.55}, "V": {"effective_coordination_number": 4.2, "oxygen_bond_angstrom": 1.768, "share_of_its_oxygens_on_Si": 0.3, "share_of_its_oxygens_on_Hf": 0.6}}, "Si_O_Si_bridges": 41, "oxygens_on_one_Si": 14, "O_O_bonds": 0}, "structure_from_the_learned_potentials": {"cell_angstrom": [10.5, 10.5, 28.0], "elements": "O O O O Si Si O Si Si Si Si O O Si O O O O Si O O O Si O O O Si Si O Si Si Si Si O O O O Si O O O Si O Si O O O O Si O O O O O O Si Si O Si O O O O O Si O O O O Si O O Hf O O O O O O O O O O O O O O Hf O Hf O Hf O O Hf O O O O O Hf Hf O Hf O O O O O Hf O Hf Hf Hf O Hf O Hf O Hf O O O O O O Hf Hf Hf O Hf O O O Hf Hf Hf O O O O Hf Hf O O O Mg Mg O O Mg V O Mg Mg O O O V Mg O O O", "tags": "1110011010111111010010010010010001010111011110111000001101001110101001011121111211222112221122121211212122222221122212121212111222121121211211121111111111111111111", "positions_angstrom": [[1.45, 3.344, 10.636], [2.038, 5.984, 15.243], [5.767, 8.835, 14.751], [1.158, 9.436, 7.078], [10.282, 9.322, 7.884], [7.012, 7.889, 11.856], [3.605, 2.566, 11.85], [3.871, 9.848, 6.392], [2.718, 5.334, 13.918], [7.702, 5.45, 6.343], [3.618, 0.21, 9.326], [4.074, 6.498, 10.663], [1.392, 5.969, 10.702], [9.691, 8.881, 12.772], [6.081, 9.178, 12.201], [1.795, 4.244, 13.078], [6.388, 6.367, 6.144], [4.594, 0.494, 13.492], [8.786, 3.986, 8.736], [4.925, 8.612, 6.222], [10.243, 4.584, 9.079], [4.45, 1.598, 8.713], [5.206, 7.167, 6.905], [0.533, 9.364, 11.962], [5.641, 7.363, 8.47], [8.546, 9.056, 5.304], [5.986, 7.48, 15.63], [4.771, 2.083, 7.2], [7.656, 3.997, 5.609], [1.208, 4.68, 9.74], [1.164, 9.407, 5.466], [3.706, 4.853, 7.8], [9.131, 0.048, 5.707], [4.954, 4.919, 8.951], [3.899, 6.18, 6.865], [8.057, 3.418, 10.065], [9.299, 10.493, 7.336], [7.845, 3.295, 11.71], [9.513, 10.266, 13.659], [7.012, 6.951, 13.13], [9.624, 7.906, 7.423], [1.215, 9.421, 10.51], [5.902, 8.091, 17.16], [8.562, 1.118, 13.68], [4.506, 0.188, 10.64], [0.422, 7.996, 5.058], [2.094, 0.25, 10.047], [6.613, 6.871, 10.635], [5.365, 6.375, 9.717], [3.931, 3.467, 6.968], [6.352, 2.299, 7.068], [4.395, 0.877, 6.157], [0.125, 0.099, 5.0], [2.744, 9.601, 5.207], [0.6, 5.948, 19.002], [2.023, 2.942, 12.146], [9.46, 7.758, 5.788], [2.4, 8.338, 10.684], [7.792, 2.586, 6.414], [8.871, 6.288, 5.568], [8.44, 4.613, 12.4], [8.616, 1.947, 12.287], [8.518, 8.548, 11.696], [8.246, 1.367, 5.425], [5.846, 9.997, 13.615], [8.867, 2.793, 7.626], [1.548, 1.529, 12.815], [2.251, 5.004, 8.499], [7.91, 5.144, 7.949], [2.635, 6.836, 11.278], [3.472, 9.816, 7.98], [0.025, 9.262, 9.456], [2.005, 2.488, 17.644], [4.952, 6.25, 15.566], [1.541, 9.526, 22.997], [9.891, 7.586, 13.743], [8.444, 7.965, 17.594], [1.222, 2.624, 15.494], [5.709, 6.14, 18.972], [6.784, 6.028, 23.0], [3.214, 0.788, 17.324], [5.197, 2.777, 15.458], [1.856, 7.776, 21.18], [9.599, 9.531, 22.947], [9.595, 6.035, 22.954], [0.696, 4.252, 17.192], [3.31, 4.263, 17.355], [5.636, 0.778, 22.568], [4.386, 4.285, 20.987], [8.228, 6.031, 21.478], [3.228, 9.572, 19.286], [4.549, 7.826, 18.862], [4.386, 0.778, 20.982], [7.112, 4.28, 21.184], [8.355, 5.849, 14.002], [7.111, 0.779, 21.184], [6.236, 4.367, 17.205], [4.342, 6.038, 22.945], [3.221, 6.031, 19.29], [0.662, 7.58, 17.066], [5.64, 4.28, 22.571], [4.561, 0.767, 18.855], [7.11, 7.78, 21.186], [4.68, 4.401, 18.869], [1.859, 0.778, 21.18], [9.638, 0.78, 20.994], [9.598, 2.529, 22.948], [6.785, 9.53, 23.0], [1.856, 4.282, 21.174], [2.974, 9.527, 21.464], [4.343, 9.531, 22.937], [9.921, 0.753, 18.864], [1.919, 9.574, 17.372], [0.393, 0.778, 22.575], [9.637, 4.282, 20.995], [5.636, 7.779, 22.572], [0.535, 2.547, 19.109], [0.394, 4.279, 22.575], [8.557, 5.865, 19.226], [0.391, 7.777, 22.578], [8.486, 0.738, 17.425], [1.54, 6.024, 22.998], [8.524, 9.649, 19.445], [1.541, 2.532, 22.991], [7.458, 6.739, 15.642], [3.226, 2.494, 19.318], [7.182, 2.41, 17.681], [2.976, 6.03, 21.466], [8.226, 9.53, 21.476], [4.343, 2.53, 22.936], [9.871, 4.263, 18.874], [6.785, 2.529, 22.995], [9.994, 4.755, 14.788], [5.764, 9.513, 19.236], [8.228, 2.529, 21.474], [9.944, 7.691, 18.818], [2.975, 2.531, 21.462], [5.726, 2.606, 19.051], [8.432, 2.565, 19.32], [9.638, 7.776, 20.994], [0.505, 9.454, 18.895], [2.05, 6.02, 17.5], [7.254, 9.602, 17.886], [4.385, 7.778, 20.984], [2.724, 6.665, 12.88], [1.526, 9.567, 15.362], [0.939, 7.701, 15.087], [3.212, 0.538, 12.169], [6.928, 4.414, 14.561], [6.265, 2.959, 11.906], [7.274, 6.274, 17.744], [5.526, 4.419, 15.477], [4.1, 4.48, 14.059], [5.084, 2.193, 10.601], [4.907, 2.61, 13.457], [0.723, 0.853, 17.28], [6.025, 0.742, 17.371], [9.308, 1.988, 14.837], [10.192, 3.423, 15.744], [0.841, 0.785, 14.65], [3.157, 7.803, 17.377], [7.086, 0.531, 13.974], [8.87, 3.6, 17.023]]}, "structure_after_r2SCAN": {"cell_angstrom": [10.5, 10.5, 28.0], "elements": "O O O O Si Si O Si Si Si Si O O Si O O O O Si O O O Si O O O Si Si O Si Si Si Si O O O O Si O O O Si O Si O O O O Si O O O O O O Si Si O Si O O O O O Si O O O O Si O O Hf O O O O O O O O O O O O O O Hf O Hf O Hf O O Hf O O O O O Hf Hf O Hf O O O O O Hf O Hf Hf Hf O Hf O Hf O Hf O O O O O O Hf Hf Hf O Hf O O O Hf Hf Hf O O O O Hf Hf O O O Mg Mg O O Mg V O Mg Mg O O O V Mg O O O", "tags": "1110011010111111010010010010010001010111011110111000001101001110101001011121111211222112221122121211212122222221122212121212111222121121211211121111111111111111111", "positions_angstrom": [[1.504, 3.327, 10.599], [2.178, 6.022, 15.156], [5.959, 8.893, 14.641], [1.158, 9.436, 7.078], [10.282, 9.322, 7.884], [7.145, 7.916, 11.776], [3.679, 2.546, 11.802], [3.871, 9.848, 6.392], [2.84, 5.368, 13.83], [7.702, 5.45, 6.343], [3.631, 0.212, 9.32], [4.107, 6.447, 10.632], [1.402, 5.968, 10.687], [9.803, 8.857, 12.686], [6.306, 9.277, 12.112], [1.92, 4.282, 12.986], [6.388, 6.367, 6.144], [4.746, 0.533, 13.419], [8.786, 3.986, 8.736], [4.925, 8.612, 6.222], [10.245, 4.569, 9.089], [4.45, 1.598, 8.713], [5.206, 7.167, 6.905], [0.686, 9.313, 11.934], [5.641, 7.363, 8.47], [8.546, 9.056, 5.304], [6.157, 7.527, 15.504], [4.771, 2.083, 7.2], [7.656, 3.997, 5.609], [1.217, 4.671, 9.74], [1.164, 9.407, 5.466], [3.706, 4.853, 7.8], [9.131, 0.048, 5.707], [4.985, 4.919, 8.907], [3.899, 6.18, 6.865], [8.03, 3.399, 10.023], [9.299, 10.493, 7.336], [7.906, 3.295, 11.672], [9.571, 10.237, 13.535], [7.132, 7.002, 13.063], [9.624, 7.906, 7.423], [1.279, 9.414, 10.453], [6.077, 8.136, 17.031], [8.726, 1.146, 13.595], [4.524, 0.127, 10.625], [0.422, 7.996, 5.058], [2.111, 0.268, 10.008], [6.657, 6.876, 10.599], [5.406, 6.356, 9.703], [3.931, 3.467, 6.968], [6.352, 2.299, 7.068], [4.395, 0.877, 6.157], [0.125, 0.099, 5.0], [2.744, 9.601, 5.207], [0.771, 6.027, 18.878], [2.107, 2.942, 12.101], [9.46, 7.758, 5.788], [2.453, 8.305, 10.515], [7.792, 2.586, 6.414], [8.871, 6.288, 5.568], [8.516, 4.639, 12.288], [8.736, 1.97, 12.196], [8.683, 8.485, 11.562], [8.246, 1.367, 5.425], [6.028, 10.076, 13.535], [8.867, 2.793, 7.626], [1.619, 1.55, 12.798], [2.251, 5.004, 8.499], [7.91, 5.144, 7.949], [2.668, 6.838, 11.209], [3.472, 9.816, 7.98], [0.044, 9.282, 9.448], [2.19, 2.566, 17.499], [5.1, 6.317, 15.413], [1.724, 9.607, 22.845], [10.01, 7.579, 13.666], [8.621, 8.046, 17.442], [1.443, 2.755, 15.377], [5.886, 6.217, 18.85], [6.966, 6.109, 22.848], [3.376, 0.869, 17.179], [5.295, 2.851, 15.389], [2.038, 7.857, 21.028], [9.782, 9.612, 22.795], [9.778, 6.116, 22.802], [0.845, 4.357, 17.052], [3.484, 4.342, 17.212], [5.819, 0.859, 22.416], [4.569, 4.366, 20.835], [8.411, 6.112, 21.326], [3.403, 9.648, 19.118], [4.722, 7.902, 18.72], [4.568, 0.859, 20.83], [7.294, 4.361, 21.032], [8.483, 5.868, 13.895], [7.293, 0.86, 21.032], [6.415, 4.457, 17.079], [4.524, 6.119, 22.793], [3.4, 6.113, 19.139], [0.828, 7.654, 16.936], [5.823, 4.361, 22.42], [4.739, 0.844, 18.706], [7.293, 7.861, 21.034], [4.853, 4.476, 18.738], [2.042, 0.859, 21.028], [9.821, 0.86, 20.842], [9.78, 2.61, 22.797], [6.967, 9.611, 22.848], [2.039, 4.363, 21.022], [3.156, 9.608, 21.312], [4.526, 9.612, 22.785], [10.093, 0.834, 18.703], [2.103, 9.638, 17.235], [0.576, 0.859, 22.423], [9.82, 4.363, 20.843], [5.818, 7.86, 22.42], [0.717, 2.622, 18.941], [0.577, 4.36, 22.424], [8.734, 5.942, 19.071], [0.574, 7.858, 22.426], [8.653, 0.812, 17.273], [1.723, 6.105, 22.846], [8.708, 9.73, 19.285], [1.723, 2.612, 22.839], [7.617, 6.759, 15.536], [3.413, 2.58, 19.164], [7.353, 2.479, 17.533], [3.159, 6.11, 21.315], [8.409, 9.611, 21.324], [4.526, 2.611, 22.784], [10.04, 4.343, 18.739], [6.967, 2.61, 22.844], [10.155, 4.812, 14.621], [5.942, 9.588, 19.088], [8.411, 2.61, 21.322], [10.114, 7.775, 18.675], [3.158, 2.612, 21.31], [5.906, 2.685, 18.9], [8.611, 2.642, 19.163], [9.821, 7.857, 20.842], [0.686, 9.544, 18.732], [2.218, 6.101, 17.38], [7.426, 9.675, 17.742], [4.568, 7.859, 20.832], [2.786, 6.725, 12.812], [1.699, 9.611, 15.215], [1.096, 7.749, 14.969], [3.265, 0.523, 12.215], [7.063, 4.434, 14.452], [6.34, 2.936, 11.904], [7.441, 6.362, 17.63], [5.67, 4.489, 15.395], [4.231, 4.535, 13.948], [5.184, 2.084, 10.632], [4.988, 2.655, 13.422], [0.873, 0.932, 17.071], [6.189, 0.817, 17.225], [9.56, 1.987, 14.71], [10.393, 3.519, 15.624], [0.931, 0.866, 14.711], [3.333, 7.875, 17.221], [7.224, 0.641, 13.937], [9.047, 3.65, 16.854]]}, "run_times": ["melt and quench of 2 cells with the learned potential PET-MAD, 64 runs (163 atoms): 3,228 to 6,364 s each on 4 vCPUs (AMD EPYC, Intel Xeon).", "r²SCAN relaxation, 128 runs (163 atoms): 107 to 753 s each on 16 vCPUs (AMD EPYC, Intel Xeon).", "HSE06 single point, 4 runs (163 atoms): 547 to 902 s each on 16 vCPUs (AMD EPYC, Intel Xeon)."]}